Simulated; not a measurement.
{"formula": "Sc3Zr2", "space_group": "C2/c", "property": "electric field gradients and quadrupole couplings", "method": {"name": "r²SCAN", "program": "dft", "known_error": "In our tests on 74 crystals, 83 quadrupole couplings of various elements lay typically 10% from the measured ones, and within 25% four times in five, though small ones can be far off."}, "notes": ["The gradients are for atoms at rest. Vzz is the tensor's principal value of largest size. A coupling is the size of eQVzz/h, for the isotope's tabulated quadrupole moment Q (Stone, IAEA, INDC(NDS)-0833, 2021). A site's number counts its element's sites in the structure's order."], "caution": "Some of these results are doubtful; see the notes after them.", "values": {"sites": {"Sc1": {"Vzz_1e21_V_per_m2": 2.48, "asymmetry": 0.82, "Vzz_axis": "along a", "isotope": "45Sc", "quadrupole_coupling_size_MHz": 13.2, "highest_NQR_line_MHz": 2.62}, "Sc2": {"Vzz_1e21_V_per_m2": 1.99, "asymmetry": 0.3, "Vzz_axis": "at 38° to its shortest bond (to Zr)", "isotope": "45Sc", "quadrupole_coupling_size_MHz": 10.6, "highest_NQR_line_MHz": 2.24}, "Zr": {"Vzz_1e21_V_per_m2": 5.15, "asymmetry": 0.37, "isotope": "91Zr", "quadrupole_coupling_size_MHz": 21.9, "highest_NQR_line_MHz": 6.41}}}, "structure": {"cell": {"a": 10.728, "b": 5.723, "c": 8.343, "beta": 110.36}, "sites": [["Sc", "4e", 0, 0.1634, 0.25], ["Sc", "8f", 0.1983, 0.1655, 0.6507], ["Zr", "8f", 0.0987, 0.3314, 0.9484]], "relaxed_in": "r²SCAN", "starting_structure": "a guess, made by putting other elements into another crystal's structure, and relaxing or resizing it with learned potentials"}, "ground_state": {"method": "r²SCAN", "program": "dft", "energy_above_hull_meV_per_atom": 19, "magnetic_order": "none"}, "notes_on_the_results": {"notes": ["At Zr, a coarser mesh of k-points may change the gradient by up to a quarter, or by 0.04 × 10²¹ V/m² where it is small.", "Where the asymmetry is near 1, Vzz's sign and axis say little.", "The remaining notes are on the crystal's structure and ground state.", "Learned potentials relaxed some other structures of this formula and put them higher, and DFT didn't calculate them, so one may still be lower."]}, "run_times": {"this_property": ["r²SCAN single point with electric field gradients, 2 runs (10 atoms): 20 s (810 k-points) and 32 s (1,764 k-points) on 16 vCPUs (AMD EPYC)."]}}